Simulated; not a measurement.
{"material": "amorphous SiO₂/largely crystalline HfO₂ with an oxide layer of 75% In and 25% Ta", "family": "dipole layers between amorphous silica and largely crystalline hafnia", "design": {"dopant": "Ta", "codopant": "In", "share": 75}, "added_cations_1e14_per_cm2": {"In": 5.44, "Ta": 1.81}, "method": "Learned potentials made this structure. NEP89 quenched the two films, and PET-MAD relaxed them, and then, with every mass set to 25 u, melted the middle of the stack at 5000 K, held it at 3200 K for 4.5 ps, cooled it to 1400 K in 9 ps and then to 100 K, and relaxed it. r²SCAN at 500 eV (PAW, Γ point, dipole correction) then relaxed it for up to 12 steps, towards 0.12 eV/Å. Atoms tagged 0 stayed where the potentials put them, and those tagged 2 moved as one body. The undoped stacks' and crystalline oxides' values were calculated beforehand in the DFT code, with the same PAW files. A threshold shift is the vacuum step of a blank, which is the same stack with a layer of HfO₂, less this stack's.", "check_against_measurements": "This method missed its check: for six elements, differences between mean shifts were 0.32 V off, where 0.25 was allowed and predicting no change gives 0.44. That supports a large change's direction, and not its size. The other quantities are unchecked. No measured shift was compared for In.", "limits": "There is no silicon channel, gate metal or fixed charge, and the layer was put at the interface by hand. The potentials have no explicit long-range electrostatics. PET-MAD's energies favour large dipoles more than r²SCAN's do, so it probably exaggerates differences between layers. The slab's free faces can set its gap. The melt's height is fixed by an assumed volume for each oxide, which the added thickness mostly repeats.", "note": "This is one small glass. Its step scatters from glass to glass by 0.6 to 1.2 V, depending on the layer, so only the mean of many is a prediction. A state's shares are as the DFT code divides it among the atoms, and another division would give other shares.", "zero_of_the_shifts": "The blank only adds HfO₂ to HfO₂, which should shift nothing, yet its vacuum step lies 0.26 ± 0.05 V from that of the stack with no layer, for an unknown cause. So the zero of these shifts is unsure by about that much, and those from the blank were mostly more negative than the measured ones. This layer's mean shift is negative from the blank and positive from the stack with no layer, so the calculation doesn't show which way it moves a threshold.", "threshold_shift_of_all_cells_V": {"mean": -0.159, "standard_error": 0.066, "cells": 127, "mean_from_the_stack_with_no_layer": 0.106}, "r2SCAN": {"vacuum_step_hafnia_less_silica_eV": -1.099, "slab_gap_eV": 3.179, "highest_filled_state_shares": {"O": 0.96, "Si": 0.0, "Hf": 0.04, "In": 0.0, "Ta": 0.0}, "lowest_empty_state_shares": {"O": 0.53, "Si": 0.04, "Hf": 0.04, "In": 0.37, "Ta": 0.02}, "threshold_shift_V": 0.083, "largest_force_left_eV_per_angstrom": 0.116, "dopants": {"In": {"effective_coordination_number": 4.78, "oxygen_bond_angstrom": 2.118, "share_of_its_oxygens_on_Si": 0.36, "share_of_its_oxygens_on_Hf": 0.68}, "Ta": {"effective_coordination_number": 4.55, "oxygen_bond_angstrom": 1.899, "share_of_its_oxygens_on_Si": 0.44, "share_of_its_oxygens_on_Hf": 0.44}}, "Si_O_Si_bridges": 41, "oxygens_on_one_Si": 14, "O_O_bonds": 0}, "structure_from_the_learned_potentials": {"cell_angstrom": [10.5, 10.5, 29.0], "elements": "O Si O O O Si Si Si Si O O Si O O O O Si O O O O O O Si O Si O O O O O Si O O O O Si O O Si O O Si O Si Si O O O Si Si Si Si O Si Si O Si O O O Si Si O O O O O O O O O O Hf O O O Hf Hf Hf O O O Hf O O O O Hf Hf Hf Hf O Hf Hf O O O O O Hf Hf O O O Hf Hf Hf O O O O O O O Hf O O O O O O O Hf O O Hf Hf Hf O O Hf O O O O Hf O O O O O O Hf O O O O O In In O O Ta O O O O O O Ta In In In In O", "tags": "1001110111111100000110001101011101111010101110000101000111010000011100012222111221212111111121221122212122212222111211122112121221112211221122121111111111111111111111", "positions_angstrom": [[2.396, 9.839, 11.804], [4.524, 10.298, 5.776], [1.972, 4.996, 6.322], [3.238, 0.204, 9.526], [3.464, 7.327, 11.523], [1.992, 1.183, 14.78], [3.104, 3.962, 6.892], [8.696, 5.181, 12.619], [6.284, 6.682, 13.296], [1.238, 9.063, 9.469], [6.968, 10.007, 15.44], [10.35, 7.74, 12.506], [5.502, 1.251, 11.497], [7.093, 3.21, 10.647], [4.598, 0.019, 7.414], [3.506, 0.895, 5.113], [0.924, 6.164, 6.787], [7.426, 4.479, 6.169], [9.435, 8.549, 8.486], [9.591, 2.755, 10.13], [9.446, 6.531, 13.084], [1.912, 10.171, 6.718], [0.801, 6.593, 8.356], [9.848, 1.529, 6.12], [9.74, 9.181, 12.965], [7.097, 8.399, 15.619], [3.828, 8.836, 5.552], [9.19, 0.799, 14.751], [4.62, 3.964, 6.225], [0.834, 0.945, 10.402], [4.975, 6.14, 9.701], [0.209, 7.845, 9.289], [3.237, 8.404, 8.07], [5.271, 3.523, 12.752], [3.415, 1.689, 14.066], [4.3, 9.434, 14.03], [1.903, 10.243, 10.331], [7.57, 10.186, 7.369], [2.327, 0.1, 15.893], [2.565, 8.672, 6.596], [9.355, 1.1, 12.157], [9.697, 3.078, 6.527], [5.641, 2.854, 11.323], [4.95, 6.366, 14.181], [4.829, 7.406, 10.696], [2.15, 1.126, 5.996], [9.974, 0.565, 7.433], [9.91, 5.659, 6.403], [6.497, 2.114, 6.756], [4.712, 4.636, 9.201], [7.138, 0.727, 6.186], [9.92, 0.241, 13.396], [8.919, 4.444, 6.875], [8.658, 4.427, 8.494], [4.135, 9.626, 8.699], [8.442, 3.873, 10.003], [5.045, 8.808, 9.811], [9.762, 1.244, 10.597], [6.092, 4.233, 8.371], [7.195, 5.342, 13.184], [2.488, 2.455, 6.892], [8.942, 10.105, 8.252], [6.124, 3.7, 6.828], [1.508, 7.546, 6.113], [8.492, 1.073, 5.341], [8.782, 5.093, 11.019], [8.814, 0.248, 9.734], [10.434, 7.5, 10.894], [3.309, 4.565, 8.357], [6.03, 0.002, 5.24], [0.724, 1.404, 5.263], [4.534, 3.509, 10.332], [3.59, 2.799, 22.069], [5.34, 3.916, 22.35], [0.094, 5.326, 21.869], [5.334, 5.286, 23.819], [5.563, 8.137, 16.338], [7.188, 0.202, 19.724], [6.925, 5.355, 19.634], [7.093, 1.333, 23.46], [7.091, 0.076, 21.878], [3.386, 4.348, 18.15], [1.839, 0.036, 23.832], [5.09, 2.886, 14.582], [7.088, 8.05, 22.061], [5.293, 9.463, 20.252], [1.972, 9.445, 20.186], [0.281, 9.505, 18.264], [1.921, 8.257, 18.544], [3.677, 0.409, 19.734], [10.499, 5.568, 19.723], [1.814, 2.905, 18.677], [3.579, 5.326, 21.869], [8.93, 2.868, 18.55], [8.844, 3.914, 22.353], [8.837, 5.289, 23.82], [1.888, 1.478, 20.136], [8.871, 2.915, 16.344], [8.846, 0.037, 23.83], [5.341, 0.037, 23.833], [5.338, 9.167, 22.36], [3.578, 5.553, 19.772], [3.587, 0.075, 21.876], [3.759, 9.489, 18.13], [0.093, 2.799, 22.071], [3.584, 6.578, 23.454], [1.841, 3.917, 22.357], [0.118, 0.334, 19.783], [0.092, 0.077, 21.872], [0.087, 8.051, 22.064], [5.344, 2.479, 23.88], [1.833, 7.73, 23.884], [0.1, 4.213, 18.288], [3.603, 6.98, 18.116], [3.382, 1.733, 18.133], [3.592, 1.33, 23.46], [1.73, 6.744, 19.873], [8.842, 4.193, 20.21], [5.515, 1.371, 19.547], [1.843, 2.479, 23.887], [5.338, 7.727, 23.882], [5.335, 6.743, 20.153], [7.069, 3.758, 18.338], [7.086, 6.58, 23.449], [8.735, 6.549, 19.374], [7.083, 5.325, 21.865], [4.558, 6.164, 16.357], [8.839, 9.167, 22.356], [0.093, 1.328, 23.46], [8.821, 1.471, 20.025], [2.836, 6.987, 15.551], [5.369, 8.099, 18.673], [7.095, 2.8, 22.066], [8.834, 7.729, 23.881], [7.015, 2.463, 14.543], [1.851, 4.21, 20.25], [1.836, 9.167, 22.357], [3.586, 8.05, 22.07], [0.979, 0.62, 13.647], [5.209, 4.197, 20.165], [1.837, 5.287, 23.831], [8.842, 2.48, 23.887], [8.939, 9.442, 20.203], [0.086, 6.581, 23.454], [1.136, 7.565, 13.54], [5.455, 1.449, 16.217], [0.016, 5.081, 15.483], [6.026, 7.314, 11.823], [9.392, 3.864, 13.321], [3.269, 7.685, 13.517], [9.048, 8.279, 18.254], [6.079, 6.2, 17.85], [1.244, 2.555, 15.314], [7.575, 1.242, 15.848], [0.482, 7.092, 17.594], [7.067, 9.135, 18.404], [7.757, 1.162, 17.754], [8.48, 7.942, 16.29], [0.18, 1.73, 18.264], [4.881, 4.231, 15.97], [10.079, 3.428, 15.033], [4.074, 0.259, 12.456], [0.74, 6.975, 15.569], [4.336, 10.115, 16.062], [5.128, 2.951, 18.114], [7.095, 7.786, 14.14]]}, "structure_after_r2SCAN": {"cell_angstrom": [10.5, 10.5, 29.0], "elements": "O Si O O O Si Si Si Si O O Si O O O O Si O O O O O O Si O Si O O O O O Si O O O O Si O O Si O O Si O Si Si O O O Si Si Si Si O Si Si O Si O O O Si Si O O O O O O O O O O Hf O O O Hf Hf Hf O O O Hf O O O O Hf Hf Hf Hf O Hf Hf O O O O O Hf Hf O O O Hf Hf Hf O O O O O O O Hf O O O O O O O Hf O O Hf Hf Hf O O Hf O O O O Hf O O O O O O Hf O O O O O In In O O Ta O O O O O O Ta In In In In O", "tags": "1001110111111100000110001101011101111010101110000101000111010000011100012222111221212111111121221122212122212222111211122112121221112211221122121111111111111111111111", "positions_angstrom": [[2.449, 9.784, 11.728], [4.524, 10.298, 5.776], [1.972, 4.996, 6.322], [3.256, 0.23, 9.507], [3.516, 7.265, 11.46], [2.2, 1.241, 14.628], [3.104, 3.962, 6.892], [8.843, 5.263, 12.571], [6.4, 6.706, 13.217], [1.244, 9.099, 9.377], [7.491, 10.126, 15.15], [10.457, 7.841, 12.5], [5.604, 1.336, 11.43], [7.161, 3.308, 10.639], [4.598, 0.019, 7.414], [3.506, 0.895, 5.113], [0.924, 6.164, 6.787], [7.426, 4.479, 6.169], [9.435, 8.549, 8.486], [9.653, 2.788, 10.091], [9.55, 6.628, 13.058], [1.912, 10.171, 6.718], [0.801, 6.593, 8.356], [9.848, 1.529, 6.12], [9.907, 9.3, 13.009], [7.373, 8.531, 15.407], [3.828, 8.836, 5.552], [9.551, 1.122, 14.676], [4.62, 3.964, 6.225], [0.853, 0.941, 10.384], [5.006, 6.188, 9.588], [0.224, 7.867, 9.272], [3.237, 8.404, 8.07], [5.355, 3.642, 12.687], [3.638, 1.697, 13.932], [4.522, 9.437, 13.766], [1.91, 10.24, 10.286], [7.57, 10.186, 7.369], [2.49, 0.053, 15.654], [2.565, 8.672, 6.596], [9.385, 1.144, 12.106], [9.697, 3.078, 6.527], [5.709, 2.937, 11.279], [5.082, 6.409, 14.128], [4.878, 7.399, 10.642], [2.15, 1.126, 5.996], [9.974, 0.565, 7.433], [9.91, 5.659, 6.403], [6.497, 2.114, 6.756], [4.72, 4.666, 9.174], [7.138, 0.727, 6.186], [10.116, 0.385, 13.317], [8.919, 4.444, 6.875], [8.658, 4.427, 8.494], [4.135, 9.626, 8.699], [8.522, 3.924, 10.009], [5.059, 8.842, 9.812], [9.786, 1.272, 10.551], [6.092, 4.233, 8.371], [7.336, 5.382, 13.125], [2.488, 2.455, 6.892], [8.942, 10.105, 8.252], [6.124, 3.7, 6.828], [1.508, 7.546, 6.113], [8.492, 1.073, 5.341], [8.91, 5.172, 10.967], [8.816, 0.271, 9.72], [10.49, 7.599, 10.887], [3.309, 4.565, 8.357], [6.03, 0.002, 5.24], [0.724, 1.404, 5.263], [4.558, 3.564, 10.323], [3.878, 3.204, 21.788], [5.628, 4.32, 22.07], [0.381, 5.73, 21.588], [5.621, 5.691, 23.539], [5.832, 8.404, 16.144], [7.459, 0.566, 19.456], [7.231, 5.749, 19.389], [7.38, 1.737, 23.179], [7.378, 0.481, 21.597], [3.643, 4.898, 17.782], [2.127, 0.441, 23.551], [5.299, 2.942, 14.486], [7.375, 8.454, 21.78], [5.582, 9.859, 19.969], [2.236, 9.848, 19.902], [0.53, 9.85, 17.975], [2.178, 8.636, 18.304], [3.962, 0.806, 19.448], [10.787, 5.971, 19.419], [2.078, 3.287, 18.362], [3.866, 5.731, 21.588], [9.211, 3.238, 18.307], [9.131, 4.319, 22.073], [9.124, 5.694, 23.54], [2.172, 1.869, 19.815], [9.066, 3.204, 16.132], [9.133, 0.442, 23.549], [5.628, 0.442, 23.553], [5.625, 9.572, 22.08], [3.842, 5.989, 19.531], [3.875, 0.48, 21.596], [4.022, 9.874, 17.894], [0.38, 3.204, 21.79], [3.871, 6.982, 23.173], [2.128, 4.322, 22.076], [0.394, 0.707, 19.496], [0.38, 0.482, 21.592], [0.374, 8.456, 21.783], [5.632, 2.884, 23.599], [2.12, 8.135, 23.603], [0.367, 4.577, 18.017], [3.868, 7.405, 17.937], [3.706, 2.19, 17.852], [3.879, 1.735, 23.179], [2.023, 7.157, 19.682], [9.158, 4.581, 19.945], [5.795, 1.764, 19.317], [2.131, 2.884, 23.606], [5.626, 8.132, 23.601], [5.639, 7.141, 19.912], [7.383, 4.133, 18.134], [7.373, 6.985, 23.169], [8.971, 6.93, 19.162], [7.371, 5.73, 21.584], [4.687, 6.243, 16.296], [9.126, 9.572, 22.076], [0.38, 1.733, 23.18], [9.106, 1.842, 19.768], [2.982, 7.161, 15.485], [5.64, 8.472, 18.413], [7.382, 3.205, 21.786], [9.121, 8.134, 23.6], [7.238, 2.618, 14.343], [2.162, 4.597, 19.935], [2.124, 9.572, 22.076], [3.873, 8.455, 21.789], [1.182, 0.805, 13.432], [5.452, 4.583, 19.878], [2.125, 5.692, 23.55], [9.129, 2.885, 23.606], [9.215, 9.822, 19.927], [0.374, 6.986, 23.173], [1.26, 7.632, 13.481], [5.735, 1.396, 15.905], [0.434, 5.105, 15.255], [6.096, 7.278, 11.729], [9.599, 3.951, 13.193], [3.384, 7.715, 13.436], [9.3, 8.63, 18.011], [6.272, 6.467, 17.624], [1.546, 2.609, 15.246], [7.797, 1.412, 15.656], [0.685, 7.336, 17.531], [7.353, 9.481, 18.127], [7.977, 1.5, 17.553], [8.735, 7.996, 16.098], [0.458, 2.092, 17.984], [5.207, 4.294, 15.891], [10.363, 3.466, 14.853], [4.151, 0.272, 12.249], [0.868, 7.056, 15.504], [4.534, 10.168, 15.748], [5.436, 3.389, 17.965], [7.243, 7.848, 13.969]]}, "run_times": ["melt and quench of 2 cells with the learned potential PET-MAD, 64 runs (166 atoms): 2,047 to 6,101 s each on 4 vCPUs (AMD EPYC, Intel Xeon).", "r²SCAN relaxation, 128 runs (166 atoms): 127 to 1,337 s each on 16 vCPUs (AMD EPYC, Intel Xeon).", "HSE06 single point, 4 runs (166 atoms): 655 to 1,292 s each on 16 vCPUs (AMD EPYC, Intel Xeon)."]}